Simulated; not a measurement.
{"formula": "Sr2SnSe3F2", "space_group": "Pnma", "property": "Mössbauer parameters", "of": {"nucleus": "119Sn"}, "method": {"name": "r²SCAN", "program": "dft", "known_error": "In our tests its isomer shifts missed 27 measured ones by 0.12 mm/s on average, and its splittings were typically a quarter off, and too large for tin(II)."}, "notes": ["The parameters are for atoms at rest. Velocities are for the γ ray of 23.87 keV. The splitting has the sign of eQVzz, for the excited level's tabulated quadrupole moment Q of −132 mb (Stone, IAEA, INDC(NDS)-0833, 2021).", "The isomer shift is against CaSnO₃ or SnO₂, from the density at the nucleus by a straight line that is fitted to the measured shifts of 27 sites. How well it ranks similar crystals hasn't been tested.", "Spin–orbit coupling is left out, which can move the gradients at and beside Sn. In our tests it moved some heavy elements' by next to nothing, and Bi's in Bi₂Se₃ by over half.", "The remaining notes are on the crystal's structure and ground state.", "The gap in r²SCAN is typically 20 to 30% too narrow, by our tests.", "With spin–orbit coupling a gap in r²SCAN is usually too narrow, so it needn't be nearer the real one than the gap without."], "caution": "The crystal's structure or ground state is in some doubt; see the notes after the results.", "structure": {"cell": {"a": 6.154, "b": 19.469, "c": 6.141}, "sites": [["Sr", "8d", 0.2458, 0.0688, 0.0042], ["Sn", "4c", 0.3517, 0.25, 0.4205], ["Se", "4c", 0.263, 0.25, 0.009], ["Se", "8d", 0.2418, 0.1301, 0.5122], ["F", "8d", 0.0013, 0.0007, 0.7465]], "relaxed_in": "r²SCAN", "starting_structure": "a measured one from the Crystallography Open Database"}, "values": {"sites": {"Sn": {"isomer_shift_mm_per_s": 1.58, "quadrupole_splitting_mm_per_s": 1.13, "Vzz_1e21_V_per_m2": -13.3, "asymmetry": 0.42, "Vzz_axis": "along b"}}}, "ground_state": {"method": "r²SCAN", "program": "dft", "energy_above_hull_meV_per_atom": 0, "magnetic_order": "none"}, "notes_on_the_results": {"notes": ["By Löwdin's projections, Sn's valence shell holds 1.23 s and 2.04 p electrons, of which the p orbital along the axis of Vzz holds 0.72 electrons, and the two across it 0.66 each on average. These counts move charge from anions to cations, so they compare only between sites with like neighbours, and to about 0.03 electron. In our tests an imbalance of under 0.2 electron followed the gradient poorly. In a few test crystals an s electron was worth about +3.6 mm/s of shift, and a p electron −0.4.", "The remaining notes are on the crystal's structure and ground state.", "The ground state's band edges weren't searched for again with spin–orbit coupling, so its gap with that may be too wide."]}, "run_times": {"this_property": ["r²SCAN single point with electric field gradients (32 atoms, 50 k-points): 20 s on 16 vCPUs (AMD EPYC).", "r²SCAN single point (32 atoms, 50 k-points): 31 s on 16 vCPUs (AMD EPYC).", "Together these used 14 vCPU-minutes."]}}